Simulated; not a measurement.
{"formula": "Hg3GaAsSCl4", "space_group": "P6_3mc", "property": "relaxed structure and formation energy", "method": {"name": "r²SCAN+rVV10", "program": "dft", "known_error": "On layered crystals in our tests, it missed measured formation enthalpies by 0.08 eV per atom and volumes by 1.9% on average. Its competing phases and elements may have used any of our builds. Put on one zero, their energies agreed within 0.13 meV per atom in nine of ten, but about one magnetic run in fifty ended in another state."}, "notes": ["The values with spin–orbit coupling rest on a further run, with no atom moved. All the others leave it out.", "The hull is built from a list of measured and predicted phases of these elements, in the same method. Most of those were relaxed by a learned potential and then loosely by DFT, which in a few left the potential's cell as it was.", "A label such as Cl1 counts that element's sites, in the structure's order.", "The gap in r²SCAN+rVV10 is typically 20 to 30% too narrow, by our tests."], "structure": {"cell": {"a": 7.216, "c": 11.918}, "sites": [["Hg", "6c", 0.4983, 0.5017, 0], ["Ga", "2a", 0, 0, 0.1968], ["As", "2b", "1/3", "2/3", 0.8848], ["S", "2b", "1/3", "2/3", 0.6009], ["Cl", "2a", 0, 0, 0.0111], ["Cl", "6c", 0.1671, 0.8329, 0.2489]], "relaxed_in": "r²SCAN+rVV10", "before_relaxation": {"source": "a calculated one from the Materials Project", "space_group": "P3m1", "cell": {"a": 7.526, "c": 12.643}, "sites": [["Hg", "3d", 0.498, 0.502, 0], ["Hg", "3d", 0.5017, 0.4983, 0.4897], ["Ga", "1a", 0, 0, 0.1961], ["Ga", "1a", 0, 0, 0.7009], ["As", "1b", "1/3", "2/3", 0.8944], ["As", "1c", "2/3", "1/3", 0.3847], ["S", "1b", "1/3", "2/3", 0.579], ["S", "1c", "2/3", "1/3", 0.0889], ["Cl", "1a", 0, 0, 0.0205], ["Cl", "1a", 0, 0, 0.5241], ["Cl", "3d", 0.1608, 0.8392, 0.2483], ["Cl", "3d", 0.839, 0.161, 0.7525]]}}, "values": {"formation_energy_eV_per_atom": -0.838, "energy_above_hull_meV_per_atom": 0, "cohesive_energy_eV_per_atom": 2.5, "band_gap_eV": 3.02, "gap_is_direct": false, "least_direct_gap_eV": 3.37, "density_g_per_cm3": 5.69, "volume_Å3_per_atom": 26.87, "magnetic_order": "none", "formation_energy_with_spin_orbit_eV_per_atom": -0.841, "band_gap_with_spin_orbit_eV": 3.05, "least_direct_gap_with_spin_orbit_eV": 3.33, "dimensions_of_bonding": 2, "is_polar": true, "nearest_neighbours_Å": {"Ga–Cl": 2.18, "Hg–S": 2.42, "Hg–As": 2.48}, "neighbours": {"Hg": "1 S at 2.42 Å and 1 As at 2.48 Å (S–Hg–As 176°)", "Ga": "4 Cl (3 at 2.18 and 1 at 2.21 Å) [GaCl₄ tetrahedron]", "As": "3 Hg at 2.48 Å", "S": "3 Hg at 2.42 Å", "Cl1": "1 Ga at 2.21 Å", "Cl2": "1 Ga at 2.18 Å"}, "shortest_distances_of_other_pairs_Å": {"Hg–Hg": 3.57}, "lowest_mixture_of_other_formulas": [{"formula": "Hg11Ga4As4Cl16", "space_group": "C2", "share_of_atoms": 0.35, "formation_energy_eV_per_atom": -0.856, "structure_is_by_analogy": true}, {"formula": "Hg6GaAs4Cl7", "space_group": "Pa-3", "share_of_atoms": 0.27, "formation_energy_eV_per_atom": -0.686, "structure_is_by_analogy": true}, {"formula": "Hg3Ga2S2Cl8", "space_group": "P-3m1", "share_of_atoms": 0.188, "formation_energy_eV_per_atom": -1.01, "structure_is_from": "our own calculations"}, {"formula": "Hg3S2Cl2", "space_group": "I2_13", "share_of_atoms": 0.122, "formation_energy_eV_per_atom": -0.562, "structure_is_from": "the Materials Project"}, {"formula": "HgGa2S4", "space_group": "I-4", "share_of_atoms": 0.07, "formation_energy_eV_per_atom": -0.678, "structure_is_from": "the Materials Project"}], "energy_above_that_mixture_meV_per_atom": -48}, "notes_on_the_results": {"notes": ["DFT reaches this structure both by itself and after a learned potential has taken the relaxation's first steps. No distortion of lower symmetry was looked for, except any that an order of spins or orbitals brings, so the crystal may be unstable against one.", "The crystal's relaxation began in space group P3m1 with 20 atoms in the primitive cell, and ended within 0.03 Å of the higher symmetry of space group P6_3mc.", "The strongest bonds, judged by their lengths, form layers and separate GaCl₄ groups, and the shortest contact between those is As–S at 3.38 Å. That joins two of one kind of part, and not parts of different kinds.", "The formation energy is relative to solid Hg, α-Ga, grey As, orthorhombic S₈ and Cl₂ molecules.", "No other structure of this formula was found to lie lower.", "No moments survive from a start with parallel spins.", "The band gap is indirect, from M to Γ. The least direct gap lies at M."]}, "run_times": {"relaxation_and_ground_state": ["r²SCAN+rVV10 single point (20 atoms, 36 k-points, spin-polarised): 12 s on 16 vCPUs (AMD EPYC).", "r²SCAN+rVV10 single point, 2 runs (20 atoms, 18 k-points): 11 s and 57 s (spin-polarised) on 4 vCPUs (Intel Xeon).", "r²SCAN+rVV10 relaxation, 3 runs (20 atoms): from 13 s (36 k-points, 8 steps) to 23 s (18 k-points, 6 steps) on 16 vCPUs, summing to 58 s.", "r²SCAN+rVV10 single point with band energies (20 atoms, 32 k-points, bands at 22 k-points): 9 s on 16 vCPUs (AMD EPYC).", "r²SCAN+rVV10 single point with band energies (20 atoms, 32 k-points, bands at 8 k-points): 47 s on 4 vCPUs (Intel Xeon).", "r²SCAN+rVV10+SOC single point with band energies (20 atoms, 18 k-points, bands at 9 k-points): 34 s on 16 vCPUs (Intel Xeon).", "Together these used 38 vCPU-minutes."]}}